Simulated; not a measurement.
{"formula": "Hf4SiC2As", "space_group": "P-6m2", "property": "orbital make-up of the electronic states", "method": {"name": "r²SCAN, with Löwdin's projections of the states", "program": "our DFT code", "known_error": "In our tests on 61 crystals, our DFT code and VASP agreed within 0.05 eV on a centre and 1 point on a share nine times in ten, but another choice of orbitals often changes a share by 10 to 60% of itself, and typically moves a centre by 0.1 eV, or by 0.3 for an early metal's d and 0.7 for a metal's p."}, "notes": ["Our DFT code projects the states on free atoms' orbitals, made orthogonal by Löwdin's method, and our own script averages over energy, so counts and shares are approximate.", "A shell's centre is the mean energy of the middle 80% of its filled states, over all its element's atoms, and its marks are the means around their 10% and 90% points. Its count includes its share of the bonds, so a formally empty shell has one too.", "Energies are from the Fermi level, and states are counted down to −17 eV. A shell may have gaps between its marks, so its centre is a mean and needn't be a level. Weight in a distant band can pull a mark far out, and the centre too.", "Densities of states are of both spins, and are converged to about 5%, except beside narrow peaks and in dips. Those at the Fermi level are averaged over about 0.1 eV, so beside a steep edge they take in its tail.", "The rest of the states lies in shells that aren't named, such as most elements' outer s, or in no orbital, as between the atoms. Most metals' empty p shells aren't projected on, so their neighbours' counts and shares take in part of that weight.", "These states are calculated without spin–orbit coupling, which would split Hf 5d."], "structure": {"cell": {"a": 3.36, "c": 12.809}, "sites": [["Hf", "2g", 0, 0, 0.3527], ["Hf", "2h", "1/3", "2/3", 0.1583], ["Si", "1a", 0, 0, 0], ["C", "2i", "2/3", "1/3", 0.256], ["As", "1d", "1/3", "2/3", 0.5]], "relaxed_in": "r²SCAN", "starting_structure": "a calculated one from the Open Quantum Materials Database"}, "values": {"filled_shells": {"Hf 5d": {"electrons_per_atom": 3.0, "centre_eV": null, "lower_mark_eV": null, "upper_mark_eV": -0.6}, "Si 3p": {"electrons_per_atom": 2.8, "centre_eV": -2.84, "lower_mark_eV": -6.0, "upper_mark_eV": -1.3}, "C 2p": {"electrons_per_atom": 3.3, "centre_eV": -3.56, "lower_mark_eV": -5.4, "upper_mark_eV": -2.5}, "As 4s": {"electrons_per_atom": 1.5, "centre_eV": -11.35, "lower_mark_eV": -12.7, "upper_mark_eV": -8.2}, "As 4p": {"electrons_per_atom": 3.7, "centre_eV": -3.3, "lower_mark_eV": -5.7, "upper_mark_eV": -0.8}}, "states_at_the_fermi_level_per_eV_per_atom": 0.31, "mean_states_per_eV_per_atom_in_ranges_from_the_fermi_level": {"−1.5 to 0 eV": 0.32, "−0.3 to 0 eV": 0.37, "0 to 0.3 eV": 0.29, "0 to 1.5 eV": 0.31}, "shares_at_the_fermi_level_percent": {"Hf 5d": 79, "As 4p": 8, "Si 3p": 4, "C 2p": 3, "the rest": 5}, "states_at_the_fermi_level_per_eV_per_atom_of_its_element": {"Hf 5d": 0.5, "Si 3p": 0.11, "C 2p": 0.041, "As 4s": 0.005, "As 4p": 0.21}}, "ground_state": {"method": "r²SCAN", "program": "our DFT code", "energy_above_hull_meV_per_atom": 87, "magnetic_order": "none"}, "repeats": [{"of": "the analysis of the shells", "report": ["Where the record gives no value, any figure that this repeat has for it isn't a value either.", "Our own script projected VASP's r²SCAN states of our DFT code's structure on free atoms' orbitals, made orthogonal by Löwdin's method, so counts and shares are approximate.", "Filled states per atom, of the shells that this analysis covers, with their centre, and in brackets their mean energies around the 10% and the 90% mark: Hf 5d, 3.0 electrons at −3.35 eV (−9.21 to −0.59); Si 3p, 2.8 electrons at −2.84 eV (−5.91 to −1.31); C 2p, 3.4 electrons at −3.54 eV (−5.31 to −2.47); As 4s, 1.5 electrons at −11.35 eV (−12.66 to −8.49); As 4p, 3.7 electrons at −3.30 eV (−5.67 to −0.82).", "Energies are from the Fermi level, and states are counted down to −17 eV. A shell may have gaps between its marks, and a little weight in a distant band can pull either one far out."]}, {"of": "the analysis of the Fermi level", "report": ["Where the record gives no value, any figure that this repeat has for it isn't a value either.", "Our own script projected VASP's r²SCAN states of our DFT code's structure on free atoms' orbitals, made orthogonal by Löwdin's method, so counts and shares are approximate.", "States at the Fermi level, per eV and per atom of each element: Hf 5d 0.506, Si 3p 0.108, C 2p 0.042, As 4s 0.005 and As 4p 0.213. So the states there are 80% Hf 5d, 4% Si 3p, 3% C 2p, 8% As 4p and 4% in other orbitals.", "All the states, of both spins, per eV and atom: 0.318 at the Fermi level. Below it they average 0.370 over 0.3 eV and 0.325 over 1.5 eV, and above it 0.287 and 0.312.", "Within 1.5 eV of the Fermi level, and averaged over about 0.1 eV, that density is highest (0.43) at +0.40 eV. It is lowest (0.21) at +1.25 eV."]}], "notes_on_the_results": {"notes": ["Part of Hf 5d lies far down, among the s bands, which pull its lower mark down to −9.2 eV, and can pull its centre too, which comes out at −3.35 eV, so neither is given as a value.", "Within 1.5 eV of the Fermi level the density of states, per eV and atom and averaged over about 0.1 eV, is highest (0.43) at +0.40 eV. Within 1.5 eV of the Fermi level it is lowest (0.21) at +1.25 eV."]}, "run_times": {"this_property": ["Our DFT code, r²SCAN single point with density of states (8 atoms, 432 k-points, 2,420-point k-mesh for the density of states): 64 s on 4 vCPUs (AMD EPYC)."]}}